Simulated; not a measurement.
{"formula": "MgS", "space_group": "P6_3mc", "property": "infrared spectrum", "method": {"name": "r²SCAN, from the harmonic vibrations at Γ and the Born charges", "program": "dft", "known_error": "In our tests of r²SCAN on 200 measured infrared and Raman lines of 41 crystals, half of the frequencies were within 1.6% and nine in ten within 7%, soft ones worst, but no intensity was compared with a measurement."}, "notes": ["By symmetry, the optical modes are 2E2, seen in Raman spectra alone; A1 + E1, seen in both Raman and infrared spectra; and 2B1, seen in neither.", "Only a few kinds of bond are examined in naming a mode's motion, so it may also stretch others.", "The lines are at their harmonic, transverse frequencies. Stability away from Γ wasn't calculated. Intensities are areas, averaged over directions and for a mole of the formula as it's written. A relative one has the largest as 100, and is null where symmetry forbids the line. Brackets give the direction of the field that is absorbed. Only the main shares of the kinetic energy are given.", "The remaining notes are on the crystal's structure and ground state.", "The gap in r²SCAN is typically 20 to 30% too narrow, by our tests."], "structure": {"cell": {"a": 4.029, "c": 6.455}, "sites": [["Mg", "2b", "1/3", "2/3", 0], ["S", "2b", "1/3", "2/3", 0.3806]], "relaxed_in": "r²SCAN", "starting_structure": "a calculated one from the Open Quantum Materials Database"}, "values": {"infrared_active_lines": 2, "strongest_line_cm-1": 340, "its_intensity_km_per_mol": 499, "total_intensity_km_per_mol": 768, "highest_polar_longitudinal_frequency_cm-1": 436, "lines": [{"frequency_cm-1": 93, "symmetry": "E2", "relative_intensity": null, "raman_active": true, "kinetic_energy": "S 55%, Mg 45%"}, {"frequency_cm-1": 276, "symmetry": "B1", "relative_intensity": null, "raman_active": false, "kinetic_energy": "S 70%, Mg 30%"}, {"frequency_cm-1": 322, "symmetry": "A1 (∥ c)", "relative_intensity": 54, "raman_active": true, "kinetic_energy": "Mg 57%, S 43%", "motion": "stretches Mg–S"}, {"frequency_cm-1": 331, "symmetry": "B1", "relative_intensity": null, "raman_active": false, "kinetic_energy": "Mg 70%, S 30%"}, {"frequency_cm-1": 334, "symmetry": "E2", "relative_intensity": null, "raman_active": true, "kinetic_energy": "Mg 55%, S 45%", "motion": "stretches Mg–S"}, {"frequency_cm-1": 340, "symmetry": "E1 (⊥ c)", "relative_intensity": 100, "raman_active": true, "kinetic_energy": "Mg 57%, S 43%", "motion": "stretches Mg–S"}]}, "measured": ["Measured on MgS (NaCl type, Fm-3m): zone-centre LO phonon 430 cm⁻¹."], "ground_state": {"method": "r²SCAN", "program": "dft", "energy_above_hull_meV_per_atom": 23, "magnetic_order": "none"}, "notes_on_the_results": {"notes": ["The Born charges, as means over directions and each element's atoms, are 1.91 for Mg and −1.91 for S.", "The remaining notes are on the crystal's structure and ground state.", "The crystal lies 23 meV per atom above another structure of this formula, a measured one (COD 9008672) in space group Fm-3m."]}, "run_times": {"this_property": ["r²SCAN DFPT Γ-point phonons, permittivity and Born charges with their ground state (4 atoms, 144 k-points, further k-points of its own for the field's response): 23 s on 4 vCPUs (Intel Xeon)."]}}